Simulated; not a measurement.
{"material": "amorphous Al₄₆Zr₃₈Hf₁₆ oxide", "nominal_atomic_percent": {"Al": 16.61, "Hf": 5.78, "O": 63.9, "Zr": 13.72}, "how_its_cells_were_made": "The learned potential PET-MAD-S 1.6 cooled 6 melts of about 99 atoms (starting temperature 3300 to 4300 K) at 73 to 94 K/ps, with its pressure corrected to DFT's, to 45% of their starting temperature, and then to 300 K in a few ps. VASP, in r²SCAN+rVV10 without spin, then relaxed each glass's atoms and volume at 0 K. Springs kept the hot anions from pairing. So fast a quench leaves more disorder than a real glass has, and the composition may really crystallise or unmix.", "cell": "Number 1 of 6. One cell's values scatter about the glass's.", "atoms_in_the_cell": {"Al": 16, "Hf": 6, "O": 64, "Zr": 14}, "structure": {"method": "A learned potential's quench, last relaxed in r²SCAN+rVV10 by our DFT code.", "cubic_cell_side_angstrom": 10.385, "positions_angstrom": {"Al": [[5.47, 8.19, 2.09], [6.62, 3.93, 10.12], [3.72, 8.37, 4.16], [3.18, 0.15, 1.7], [8.63, 7.53, 4.16], [4.58, 5.38, 2.11], [0.3, 9.19, 6.74], [2.79, 10.26, 6.47], [6.69, 5.68, 6.33], [8.68, 7.41, 6.69], [0.97, 9.7, 3.59], [9.2, 8.69, 9.0], [4.14, 8.18, 10.27], [4.06, 2.68, 0.76], [8.17, 10.25, 6.96], [7.03, 2.09, 7.5]], "Hf": [[4.54, 3.23, 5.33], [1.61, 7.38, 9.01], [6.4, 0.1, 0.14], [1.02, 0.32, 9.31], [1.54, 2.82, 6.32], [1.74, 3.47, 3.06]], "O": [[5.42, 2.48, 7.07], [0.77, 5.25, 3.34], [7.63, 4.1, 6.11], [5.71, 8.81, 9.44], [5.31, 3.91, 1.1], [8.41, 9.21, 3.55], [3.2, 1.58, 5.63], [0.43, 6.1, 0.86], [10.28, 4.24, 5.96], [0.36, 8.2, 2.8], [2.88, 4.84, 1.86], [7.72, 8.5, 7.88], [2.28, 7.26, 4.27], [8.03, 5.99, 7.71], [2.9, 2.97, 9.89], [10.15, 7.61, 7.85], [2.57, 0.26, 0.07], [5.11, 4.3, 3.5], [3.9, 8.94, 5.83], [7.81, 3.04, 0.97], [0.24, 8.92, 10.1], [5.5, 4.96, 9.05], [3.21, 3.66, 7.25], [2.7, 9.6, 3.11], [7.37, 5.44, 0.36], [5.33, 9.09, 3.64], [1.76, 9.19, 7.78], [4.29, 7.01, 2.9], [9.7, 10.2, 8.04], [8.4, 7.73, 10.23], [0.64, 3.47, 8.09], [4.12, 0.05, 7.8], [5.23, 6.91, 0.7], [8.55, 6.86, 2.5], [7.4, 7.0, 5.35], [6.01, 2.05, 4.46], [6.07, 1.12, 1.99], [8.45, 0.16, 0.42], [2.56, 4.07, 4.85], [9.12, 9.08, 5.94], [5.04, 5.05, 6.09], [8.3, 1.66, 3.33], [6.94, 9.0, 1.57], [5.69, 6.96, 7.43], [8.22, 4.24, 3.3], [3.63, 7.6, 8.68], [9.56, 4.68, 9.73], [9.86, 6.87, 5.3], [4.53, 9.48, 1.12], [3.17, 1.96, 2.13], [0.55, 2.41, 4.4], [1.23, 9.9, 5.38], [7.56, 3.2, 8.73], [1.88, 1.27, 7.66], [0.22, 3.45, 1.65], [2.52, 7.76, 0.53], [2.27, 5.48, 9.3], [6.67, 10.04, 5.87], [5.17, 1.78, 10.0], [2.12, 6.37, 6.99], [0.17, 1.89, 10.11], [6.95, 0.5, 8.32], [0.14, 0.28, 2.33], [8.44, 1.67, 6.44]], "Zr": [[9.4, 1.69, 1.4], [9.09, 8.75, 1.56], [8.91, 3.05, 4.82], [6.8, 0.06, 3.81], [6.72, 6.85, 9.38], [9.11, 4.21, 7.85], [3.96, 5.65, 7.81], [9.05, 5.16, 1.47], [3.88, 1.97, 8.31], [5.51, 9.07, 7.25], [1.8, 6.8, 2.2], [6.56, 3.02, 2.72], [1.1, 4.03, 10.03], [1.21, 5.92, 5.29]]}}, "density": {"method": "The volume that VASP's r²SCAN+rVV10 gave after the learned potential's quench.", "known_error": "It was 4% from the measured density (root mean square) in 45 oxide glasses and dense films.", "g_per_cm3": 5.64}, "thermal_conductivity": {"method": "Calculated by the harmonic theory of Allen and Feldman, in r²SCAN+rVV10 without spin, by our plane-wave PAW DFT code. That relaxed the cell's atoms again at its volume, to 0.003 eV/Å, and found its force constants by perturbation theory, at 500 eV and Γ. They were interpolated to 4×4×4 wavevectors, with the long-ranged forces of the Born charges. A mode's diffusivity sums its couplings to the others by the heat flux, and we gave that sum's delta function a Gaussian's standard deviation of 1.3 meV, which is four spacings of the lower half of the modes. The modes have Bose–Einstein statistics, and the structure is frozen at every temperature. Anharmonicity, the long free paths of sound waves, any electrons' heat and a film's interfaces are left out.", "known_error": "It usually reads low, and it failed its check on films. For about 55 bulk oxide glasses at room temperature, it gave a median 0.8 of the measured value, and 0.65 to 1.1 for eight in ten. About a quarter of those were measured as diffusivities, which we multiplied by our own heat capacities. For 19 oxide and nitride films the median was 0.8 too, but that range was 0.5 to 1.6, and it predicted the changes between one laboratory's films no better than assuming none. In–Zn and In–Ga–Zn oxides read 0.45 to 0.75, and no oxide of Hf or Zr could be checked. Other temperatures are nearly unchecked, and the cold values can be much lower still, as Si₃N₄'s was at 100 K.", "at_300_k_w_per_m_k": 1.08, "along_x_y_and_z_at_300_k_w_per_m_k": [1.09, 1.04, 1.1], "by_temperature_w_per_m_k": {"100 K": 0.453, "150 K": 0.676, "200 K": 0.85, "250 K": 0.98, "300 K": 1.08, "400 K": 1.2, "500 K": 1.27, "600 K": 1.31}}, "dielectric_response": {"method": "Perturbation theory in r²SCAN+rVV10 by our DFT code, on a shifted 2×2×2 mesh, with the ions' part from the harmonic modes at Γ. One soft mode can dominate that part in a cell.", "known_error": "These weren't themselves checked against measurements. In 356 oxide cells both constants were a median 2% above those of a method in VASP, whose static constant erred by about 25% against measured oxides. That one was 1.6 to 1.8 times too high for five of nine films with much La or Zr, and only 0.4 to 0.6 of the four highest measured constants, those of Nb₂O₅, SrTa₂O₆, LaLuO₃ and a bismuth borate.", "electronic_dielectric_constant": 4.07, "static_dielectric_constant": 17.8, "mean_born_charges_e": {"Al": 3.03, "Hf": 4.85, "O": -2.31, "Zr": 5.01}}, "run_times": ["r²SCAN+rVV10 relaxation, perturbation theory with a field and Allen–Feldman sums in our DFT code (100 atoms): 552 s on 16 vCPUs (AMD EPYC)."]}